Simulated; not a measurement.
{"material": "amorphous SiO₂/largely crystalline HfO₂ with an oxide layer of 50% Ag and 50% Sr, at 10.9×10¹⁴ cations/cm²", "family": "thinner and thicker dipole layers between amorphous silica and largely crystalline hafnia", "design": {"dopant": "Ag", "codopant": "Sr", "share": 50, "cations": 12}, "added_cations_1e14_per_cm2": {"Ag": 5.44, "Sr": 5.44}, "method": "Learned potentials made this structure. NEP89 quenched the two films, and PET-MAD relaxed them, and then, with every mass set to 25 u, melted the middle of the stack at 5000 K, held it at 3200 K for 4.5 ps, cooled it to 1400 K in 9 ps and then to 100 K, and relaxed it. r²SCAN at 500 eV (PAW, Γ point, dipole correction) then relaxed it for up to 12 steps, towards 0.12 eV/Å. Atoms tagged 0 stayed where the potentials put them, and those tagged 2 moved as one body. The undoped stacks' and crystalline oxides' values were calculated beforehand in the DFT code, with the same PAW files. A threshold shift is the vacuum step of a blank, which is the same stack with a layer of HfO₂, less this stack's. The blank's layer has as many cations as this one. What HSE06 adds to the blank is taken from a blank with eight. No cell was tested for whether bonds still join the silica to the hafnia.", "check_against_measurements": "At this dose the method failed its check. With La, Al and Y, mean shifts from the blank were 0.37 V off, where predicting no shift gives 0.29, though the three came out in the measured order. From the stack with no layer, which wasn't the check's zero, they were 0.20 V off. The measured values were interpolated or scaled from other doses, and the other elements and quantities are unchecked at this one. No measured shift was compared for Ag. Measured with Sr alone, in other stacks: the most negative of five caps of unknown dose (Kirsch et al., Applied Physics Letters, 2008), whose shifts were 0.25 to 0.6 V in size (Sivasubramani et al., VLSI Symposium 2007).", "limits": "There is no silicon channel, gate metal or fixed charge, and the layer was put at the interface by hand. The potentials have no explicit long-range electrostatics. PET-MAD's energies favour large dipoles more than r²SCAN's do, so it probably exaggerates differences between layers. The slab's free faces can set its gap. The melt's height is fixed by an assumed volume for each oxide, which the added thickness mostly repeats.", "note": "This is one small glass. Its step scatters from glass to glass by 0.6 to 1.2 V, depending on the layer, so only the mean of many is a prediction. A state's shares are as the DFT code divides it among the atoms, and another division would give other shares.", "zero_of_the_shifts": "The blank only adds HfO₂ to HfO₂, which should shift nothing, yet its vacuum step lies 0.41 ± 0.05 V from that of the stack with no layer, for an unknown cause. So the zero of these shifts is unsure by about that much, and those from the blank were mostly more negative than the measured ones.", "threshold_shift_of_all_cells_V": {"mean": -1.502, "standard_error": 0.084, "cells": 121, "mean_from_the_stack_with_no_layer": -1.075}, "r2SCAN": {"vacuum_step_hafnia_less_silica_eV": 0.361, "slab_gap_eV": 1.836, "highest_filled_state_shares": {"O": 0.5, "Si": 0.01, "Hf": 0.01, "Sr": 0.02, "Ag": 0.46}, "lowest_empty_state_shares": {"O": 0.37, "Si": 0.02, "Hf": 0.03, "Sr": 0.01, "Ag": 0.56}, "threshold_shift_V": -2.252, "largest_force_left_eV_per_angstrom": 0.112, "dopants": {"Ag": {"effective_coordination_number": 2.08, "oxygen_bond_angstrom": 2.144, "share_of_its_oxygens_on_Si": 0.45, "share_of_its_oxygens_on_Hf": 0.55}, "Sr": {"effective_coordination_number": 4.52, "oxygen_bond_angstrom": 2.521, "share_of_its_oxygens_on_Si": 0.4, "share_of_its_oxygens_on_Hf": 0.55}}, "Si_O_Si_bridges": 43, "oxygens_on_one_Si": 10, "O_O_bonds": 0}, "structure_from_the_learned_potentials": {"cell_angstrom": [10.5, 10.5, 30.0], "elements": "O Si O O O O O O Si Si O O O Si O O O Si O O Si O O O Si Si O Si Si Si Si O O O O O O Si Si O Si O Si O O O O O Si Si O O O Si O O O Si O O Si O Si O O Si Si O O O O O Hf O O O Hf O O O O O O O O O Hf O Hf O O O O O O O Hf O O O O O Hf O Hf O O O Hf O Hf Hf Hf O O O Hf O Hf Hf O O O Hf Hf O Hf O Hf O O Hf O O O Hf O Hf Hf Hf O Hf O O Sr Sr Sr Ag O Sr O O Ag O O Sr O Sr Ag Ag O O Ag O Ag", "tags": "110000110001111101010001101100011000100010010101110001001001010101101000212111222211222212122122111221111212222212121111211221222122111112122111111111111111111111111", "positions_angstrom": [[10.442, 4.147, 12.323], [0.76, 1.192, 9.317], [7.84, 9.416, 5.729], [8.157, 5.403, 7.518], [1.144, 0.239, 5.976], [3.814, 4.537, 5.716], [6.964, 8.822, 10.322], [6.805, 0.878, 9.765], [5.002, 1.686, 6.251], [2.759, 5.348, 6.679], [5.724, 2.92, 5.505], [3.487, 1.366, 11.544], [4.509, 10.083, 9.862], [3.24, 10.451, 10.798], [10.364, 2.136, 14.099], [2.925, 6.563, 12.046], [7.448, 3.324, 9.027], [0.281, 4.053, 10.73], [1.737, 1.59, 8.098], [1.696, 0.182, 10.237], [8.158, 5.497, 5.89], [0.932, 2.723, 5.778], [3.029, 6.828, 6.097], [9.527, 4.737, 9.9], [8.342, 8.616, 11.274], [9.995, 9.21, 8.781], [9.691, 8.682, 10.269], [9.611, 3.499, 13.693], [6.322, 9.556, 6.295], [4.019, 7.942, 6.713], [8.679, 4.283, 8.568], [4.569, 5.63, 10.2], [8.422, 7.225, 12.042], [1.177, 5.092, 6.578], [6.14, 9.698, 7.913], [0.122, 8.522, 5.733], [2.258, 8.133, 13.949], [4.744, 5.787, 8.575], [5.435, 4.437, 5.96], [9.903, 0.354, 8.831], [3.194, 5.271, 11.099], [5.652, 0.36, 5.634], [0.051, 3.935, 6.355], [3.608, 3.97, 11.993], [9.838, 3.474, 7.75], [5.224, 2.881, 10.26], [8.956, 8.503, 7.769], [8.466, 9.854, 12.311], [1.849, 9.39, 15.044], [6.235, 2.262, 9.159], [4.578, 7.365, 8.149], [5.369, 8.294, 5.881], [9.338, 4.465, 5.402], [3.381, 7.973, 12.791], [8.583, 6.984, 5.49], [2.973, 9.179, 6.622], [0.399, 2.461, 10.288], [1.333, 9.26, 6.579], [5.412, 1.902, 7.796], [9.641, 4.645, 14.804], [9.041, 8.372, 6.147], [3.048, 9.198, 11.777], [1.845, 1.586, 6.478], [4.884, 7.946, 13.318], [5.596, 4.886, 7.522], [4.502, 2.629, 11.682], [6.114, 9.928, 9.502], [3.397, 1.702, 6.068], [0.206, 9.324, 14.96], [3.217, 5.222, 8.261], [0.969, 8.95, 8.136], [6.674, 5.241, 5.261], [6.471, 7.832, 24.312], [9.112, 4.358, 19.213], [10.427, 6.094, 24.686], [6.969, 2.922, 17.93], [6.18, 1.198, 17.245], [1.793, 1.143, 19.552], [2.369, 9.59, 24.733], [5.174, 9.582, 24.682], [2.687, 4.335, 22.909], [10.468, 4.346, 22.723], [7.352, 9.957, 17.273], [6.044, 4.492, 15.466], [2.369, 6.084, 24.727], [7.943, 0.836, 22.922], [6.469, 0.833, 24.309], [7.615, 9.586, 24.739], [8.053, 6.348, 19.294], [10.474, 0.837, 22.726], [9.6, 2.532, 21.053], [10.419, 2.597, 24.677], [2.693, 0.835, 22.918], [1.826, 5.181, 15.218], [5.224, 7.827, 22.724], [7.946, 7.84, 22.928], [0.203, 0.63, 20.583], [4.521, 1.171, 18.558], [4.189, 9.799, 21.014], [5.217, 4.332, 22.716], [2.363, 2.589, 24.728], [1.254, 9.395, 20.519], [5.095, 0.956, 20.569], [9.184, 9.631, 21.023], [2.781, 2.561, 18.561], [10.476, 7.851, 22.733], [1.15, 6.241, 20.257], [7.94, 4.341, 22.916], [3.807, 6.084, 23.199], [7.61, 2.586, 24.728], [9.058, 6.09, 23.212], [1.22, 4.338, 24.306], [0.13, 4.547, 20.585], [5.222, 0.828, 22.721], [9.406, 0.865, 18.943], [5.172, 6.078, 24.678], [8.114, 9.545, 19.166], [7.686, 5.91, 17.414], [0.125, 7.836, 20.642], [5.919, 4.942, 17.487], [5.168, 2.585, 24.675], [5.04, 1.907, 15.798], [6.51, 2.813, 20.793], [1.225, 7.84, 24.316], [1.22, 0.839, 24.311], [3.941, 5.863, 21.119], [3.809, 9.585, 23.205], [7.615, 6.083, 24.737], [9.053, 2.59, 23.203], [9.177, 6.159, 21.085], [10.425, 9.598, 24.697], [3.804, 2.586, 23.198], [6.346, 5.345, 19.589], [6.924, 8.043, 19.633], [6.895, 0.625, 19.62], [6.516, 2.772, 14.58], [9.467, 7.924, 18.929], [6.465, 4.334, 24.304], [8.057, 2.528, 19.628], [9.062, 9.59, 23.217], [2.694, 7.838, 22.921], [4.96, 4.283, 20.592], [3.86, 2.555, 20.991], [7.632, 1.593, 15.661], [0.221, 0.162, 12.765], [9.841, 0.75, 16.217], [4.493, 7.73, 19.877], [6.64, 9.21, 13.366], [2.537, 8.943, 16.426], [2.76, 2.617, 14.749], [5.362, 2.373, 12.986], [4.335, 3.995, 18.593], [7.645, 5.354, 12.524], [4.874, 6.661, 17.456], [1.783, 2.498, 16.897], [0.325, 4.531, 16.954], [1.396, 3.794, 19.307], [0.404, 6.45, 13.792], [6.103, 8.277, 16.807], [5.526, 6.24, 14.396], [2.232, 0.292, 14.347], [1.7, 4.861, 10.509], [3.245, 6.183, 16.245], [8.043, 3.289, 13.228], [2.196, 10.024, 18.15]]}, "structure_after_r2SCAN": {"cell_angstrom": [10.5, 10.5, 30.0], "elements": "O Si O O O O O O Si Si O O O Si O O O Si O O Si O O O Si Si O Si Si Si Si O O O O O O Si Si O Si O Si O O O O O Si Si O O O Si O O O Si O O Si O Si O O Si Si O O O O O Hf O O O Hf O O O O O O O O O Hf O Hf O O O O O O O Hf O O O O O Hf O Hf O O O Hf O Hf Hf Hf O O O Hf O Hf Hf O O O Hf Hf O Hf O Hf O O Hf O O O Hf O Hf Hf Hf O Hf O O Sr Sr Sr Ag O Sr O O Ag O O Sr O Sr Ag Ag O O Ag O Ag", "tags": "110000110001111101010001101100011000100010010101110001001001010101101000212111222211222212122122111221111212222212121111211221222122111112122111111111111111111111111", "positions_angstrom": [[10.494, 4.168, 12.253], [0.754, 1.192, 9.31], [7.84, 9.416, 5.729], [8.157, 5.403, 7.518], [1.144, 0.239, 5.976], [3.814, 4.537, 5.716], [6.947, 8.814, 10.3], [6.782, 0.882, 9.774], [5.002, 1.686, 6.251], [2.759, 5.348, 6.679], [5.724, 2.92, 5.505], [3.427, 1.378, 11.497], [4.49, 10.07, 9.864], [3.209, 10.437, 10.79], [10.422, 2.104, 13.947], [2.906, 6.566, 11.942], [7.448, 3.324, 9.027], [0.314, 4.062, 10.676], [1.737, 1.59, 8.098], [1.671, 0.162, 10.209], [8.158, 5.497, 5.89], [0.932, 2.723, 5.778], [3.029, 6.828, 6.097], [9.551, 4.761, 9.866], [8.303, 8.57, 11.26], [9.995, 9.21, 8.781], [9.677, 8.696, 10.269], [9.632, 3.45, 13.544], [6.322, 9.556, 6.295], [4.019, 7.942, 6.713], [8.679, 4.283, 8.568], [4.603, 5.614, 10.186], [8.386, 7.138, 11.934], [1.177, 5.092, 6.578], [6.14, 9.698, 7.913], [0.122, 8.522, 5.733], [2.373, 8.018, 13.947], [4.744, 5.787, 8.575], [5.435, 4.437, 5.96], [9.903, 0.354, 8.831], [3.209, 5.251, 11.064], [5.652, 0.36, 5.634], [0.051, 3.935, 6.355], [3.631, 3.962, 11.974], [9.838, 3.474, 7.75], [5.145, 2.896, 10.156], [8.956, 8.503, 7.769], [8.436, 9.76, 12.333], [1.79, 9.25, 14.961], [6.23, 2.264, 9.152], [4.578, 7.365, 8.149], [5.369, 8.294, 5.881], [9.338, 4.465, 5.402], [3.411, 7.938, 12.714], [8.583, 6.984, 5.49], [2.973, 9.179, 6.622], [0.39, 2.468, 10.247], [1.333, 9.26, 6.579], [5.412, 1.902, 7.796], [9.533, 4.589, 14.653], [9.041, 8.372, 6.147], [2.97, 9.197, 11.768], [1.845, 1.586, 6.478], [4.96, 7.935, 13.072], [5.596, 4.886, 7.522], [4.484, 2.614, 11.599], [6.096, 9.928, 9.508], [3.397, 1.702, 6.068], [0.162, 9.07, 14.73], [3.217, 5.222, 8.261], [0.969, 8.95, 8.136], [6.674, 5.241, 5.261], [6.499, 7.922, 24.034], [9.152, 4.426, 18.918], [10.455, 6.184, 24.407], [6.977, 2.974, 17.651], [6.226, 1.198, 17.027], [1.831, 1.292, 19.429], [2.397, 9.68, 24.454], [5.202, 9.671, 24.403], [2.716, 4.425, 22.63], [10.496, 4.436, 22.444], [7.425, 9.955, 16.995], [6.109, 4.471, 15.199], [2.398, 6.174, 24.448], [7.971, 0.926, 22.643], [6.497, 0.923, 24.03], [7.643, 9.676, 24.46], [8.092, 6.412, 18.981], [10.502, 0.927, 22.447], [9.616, 2.624, 20.774], [10.447, 2.687, 24.398], [2.721, 0.925, 22.639], [1.774, 5.044, 14.996], [5.252, 7.917, 22.445], [7.974, 7.93, 22.649], [0.207, 0.725, 20.331], [4.532, 1.239, 18.297], [4.223, 9.879, 20.724], [5.245, 4.422, 22.438], [2.391, 2.679, 24.449], [1.25, 9.486, 20.251], [5.128, 1.035, 20.3], [9.18, 9.708, 20.755], [2.822, 2.65, 18.373], [10.504, 7.941, 22.454], [1.194, 6.334, 20.059], [7.968, 4.431, 22.637], [3.836, 6.174, 22.921], [7.638, 2.676, 24.449], [9.086, 6.18, 22.933], [1.248, 4.428, 24.027], [0.157, 4.641, 20.322], [5.251, 0.918, 22.442], [9.426, 0.946, 18.667], [5.2, 6.167, 24.399], [8.132, 9.585, 18.934], [7.717, 5.982, 17.107], [0.144, 7.915, 20.375], [5.968, 4.962, 17.211], [5.196, 2.675, 24.396], [5.104, 1.854, 15.542], [6.558, 2.863, 20.525], [1.254, 7.93, 24.037], [1.248, 0.929, 24.032], [4.001, 5.952, 20.83], [3.837, 9.675, 22.926], [7.643, 6.173, 24.458], [9.081, 2.68, 22.924], [9.196, 6.238, 20.789], [10.453, 9.688, 24.418], [3.832, 2.676, 22.919], [6.416, 5.386, 19.299], [6.915, 8.095, 19.299], [6.9, 0.694, 19.279], [6.585, 2.734, 14.375], [9.484, 8.008, 18.65], [6.494, 4.424, 24.026], [8.088, 2.606, 19.344], [9.09, 9.68, 22.938], [2.722, 7.928, 22.642], [5.021, 4.374, 20.326], [3.903, 2.651, 20.706], [7.718, 1.595, 15.472], [0.202, 0.068, 12.653], [9.868, 0.623, 16.039], [4.441, 7.816, 19.551], [6.764, 9.132, 13.668], [2.351, 8.862, 16.405], [2.711, 2.553, 14.588], [5.455, 2.273, 12.782], [4.382, 4.072, 18.329], [7.64, 5.231, 12.324], [4.926, 6.679, 17.075], [1.8, 2.45, 16.736], [0.283, 4.406, 16.749], [1.431, 3.927, 19.034], [0.306, 6.485, 13.786], [6.277, 8.234, 16.47], [5.627, 6.258, 14.174], [2.109, 0.188, 14.306], [1.745, 4.816, 10.425], [3.267, 6.034, 15.955], [8.11, 3.173, 12.974], [2.16, 10.127, 18.013]]}, "run_times": ["melt and quench of 2 cells with the learned potential PET-MAD, 64 runs (165 atoms): 2,866 to 7,043 s each on 4 vCPUs (AMD EPYC, Intel Xeon).", "r²SCAN relaxation, 124 runs (165 atoms): 115 to 1,288 s each on 16 vCPUs (AMD EPYC, Intel Xeon).", "HSE06 single point, 4 runs (165 atoms): 513 to 999 s each on 16 vCPUs (AMD EPYC, Intel Xeon)."]}